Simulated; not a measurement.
{"formula": "Hf3Ti2Cu3", "space_group": "Immm", "property": "orbital make-up of the electronic states", "method": {"name": "r²SCAN, with Löwdin's projections of the states", "program": "our DFT code", "known_error": "In our tests on 61 crystals, our DFT code and VASP agreed within 0.05 eV on a centre and 1 point on a share nine times in ten, but another choice of orbitals often changes a share by 10 to 60% of itself, and typically moves a centre by 0.1 eV, or by 0.3 for an early metal's d and 0.7 for a metal's p."}, "notes": ["Our DFT code projects the states on free atoms' orbitals, made orthogonal by Löwdin's method, and our own script averages over energy, so counts and shares are approximate.", "A shell's centre is the mean energy of the middle 80% of its filled states, over all its element's atoms, and its marks are the means around their 10% and 90% points. Its count includes its share of the bonds, so a formally empty shell has one too.", "Energies are from the Fermi level, and states are counted down to −12 eV, or −17 for Hf 5d and Ti 3d. A shell may have gaps between its marks, so its centre is a mean and needn't be a level. Weight in a distant band can pull a mark far out, and the centre too.", "Densities of states are of both spins, and are converged to about 5%, except beside narrow peaks and in dips. Those at the Fermi level are averaged over about 0.1 eV, so beside a steep edge they take in its tail.", "The rest of the states lies in shells that aren't named, such as most elements' outer s, or in no orbital, as between the atoms. Most metals' empty p shells aren't projected on, so their neighbours' counts and shares take in part of that weight.", "These states are calculated without spin–orbit coupling, which would split Hf 5d."], "caution": "The crystal's structure or ground state is in some doubt; see the notes after the results.", "values": {"filled_shells": {"Hf 5d": {"electrons_per_atom": 3.2, "centre_eV": -2.07, "lower_mark_eV": -4.6, "upper_mark_eV": -0.2}, "Ti 3d": {"electrons_per_atom": 2.9, "centre_eV": -1.34, "lower_mark_eV": -3.4, "upper_mark_eV": -0.3}, "Cu 3d": {"electrons_per_atom": 9.6, "centre_eV": -3.57, "lower_mark_eV": -4.2, "upper_mark_eV": -2.6}}, "states_at_the_fermi_level_per_eV_per_atom": 0.96, "mean_states_per_eV_per_atom_in_ranges_from_the_fermi_level": {"−1.5 to 0 eV": 0.89, "−0.3 to 0 eV": 1.07, "0 to 0.3 eV": 0.96, "0 to 1.5 eV": 0.92}, "shares_at_the_fermi_level_percent": {"Hf 5d": 51, "Ti 3d": 25, "Cu 3d": 8, "the rest": 16}, "states_at_the_fermi_level_per_eV_per_atom_of_its_element": {"Hf 5d": 1.3, "Ti 3d": 0.96, "Cu 3d": 0.21}}, "structure": {"cell": {"a": 3.128, "b": 4.562, "c": 18.889}, "sites": [["Hf", "2a", 0, 0, 0], ["Hf", "4j", 0.5, 0, 0.3737], ["Ti", "4i", 0, 0, 0.2395], ["Cu", "2c", 0.5, 0.5, 0], ["Cu", "4j", 0.5, 0, 0.1253]], "relaxed_in": "r²SCAN", "starting_structure": "a calculated one from the Alexandria database"}, "ground_state": {"method": "r²SCAN", "program": "our DFT code", "energy_above_hull_meV_per_atom": 86, "magnetic_order": "antiferromagnetic"}, "notes_on_the_results": {"notes": ["Within 1.5 eV of the Fermi level the density of states, per eV and atom and averaged over about 0.1 eV, is highest (1.23) at +1.25 eV. Within 1.5 eV of the Fermi level it is lowest (0.60) at +0.75 eV.", "The remaining notes are on the crystal's structure and ground state.", "Only some starts reach its moments, and DFT often gives such a metal moments that the real one lacks, so this one's may not be real.", "In its magnetic order, a distortion strains the crystal by up to 0.8% and shifts atoms by up to 0.03 Å, which is averaged out in the structure that is given."]}, "run_times": {"this_property": ["Our DFT code, r²SCAN single point with density of states (16 atoms, 384 k-points, 2,475-point k-mesh for the density of states, spin-polarised): 9.2 min on 16 vCPUs (Intel Xeon)."]}}